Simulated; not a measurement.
{"formula": "La2CuSbS6", "space_group": "P2_1/c", "property": "surface energy and work function", "of": {"face": "(1 1 -1)", "terminations": ["S, with Cu2Sb2 at 0.44 Å beneath it as cut", "3 S, with La at 1.12 Å beneath it as cut"]}, "method": {"name": "r²SCAN on a slab", "program": "dft", "known_error": "In our r²SCAN tests, work functions were 0.2 eV too low on average and up to 0.7 (37 faces of 16 crystals), and five elements' mean surface energies within 21% of measurement; compounds' are untested."}, "notes": ["The surface stress is rough: in our test on one face of a metal, it went from 0.8 to 1.9 N/m with the mesh and the thickness.", "The cut parts a slightly buckled plane of atoms, and a face that ends in the whole plane can have very different values.", "The slab's two sides differ, so its energy and stress are their means, and any pair of numbers is in the order of the terminations.", "The slab is bare and stoichiometric. A learned potential (PET-OMat) chose its cut and starting positions, from which r²SCAN relaxed it, with its middle held. A reconstruction may have been missed, and no other thickness was tried.", "The values leave out spin–orbit coupling.", "The remaining notes are on the crystal's structure and ground state.", "r²SCAN puts Cu's and Ag's filled d levels too high, so such a compound's gap is typically 0.6 to 1.1 eV too narrow, and can close."], "caution": "Some of these results are doubtful; see the notes after them.", "structure": {"cell": {"a": 6.542, "b": 7.243, "c": 11.32, "beta": 124.36}, "sites": [["La", "4e", 0.2125, 0.1018, 0.7492], ["Cu", "2a", 0, 0, 0], ["Sb", "2d", 0.5, 0, 0.5], ["S", "4e", 0.1289, 0.1841, 0.4486], ["S", "4e", 0.266, 0.6886, 0.4513], ["S", "4e", 0.3517, 0.0208, 0.241]], "relaxed_in": "r²SCAN", "starting_structure": "a calculated one from the Alexandria database", "slab": {"atoms": 60, "thickness_A": 14.6, "surface_cell": {"a": 9.35, "b": 9.76, "gamma": 89.4}}}, "values": {"mean_surface_energy_J_per_m2": 0.46, "work_function_eV": [5.07, 5.04], "mean_tensile_surface_stress_averaged_over_directions_N_per_m": 0.9, "outer_atoms_move_out_from_slab_middle_A": [{"S": -0.34}, {"S": {"least": -0.49, "greatest": -0.05}}]}, "ground_state": {"method": "r²SCAN", "program": "dft", "energy_above_hull_meV_per_atom": 74, "magnetic_order": "none"}, "notes_on_the_results": {"notes": ["Relaxing forms new S–S bonds of 2.06 Å.", "It moves S atoms by up to 1.3 Å, so the values are of a face that has rearranged, and may no longer end as it was cut.", "The slab has a gap of 0.16 eV, at whose middle the Fermi level is taken.", "The cut breaks 6.6 La–S (2.90 to 3.04 Å), 5.5 Cu–S (2.38 to 2.61 Å) and 5.5 Sb–S (2.52 to 2.60 Å) bonds per nm², for the two new faces together.", "Another cut of this face gives 0.54 J/m²."]}, "run_times": {"this_property": ["The learned potential PET-OMat, first guess at the structure, which DFT may not use (20 atoms): 14 s on 4 vCPUs (AMD EPYC).", "The learned potential PET-OMat, screening and relaxations of candidate slabs, 3 runs (at most 112 atoms): from 1.8 min (1 face) to 6.7 min (15 faces) on 16 vCPUs (Intel Xeon), summing to 10 min.", "r²SCAN relaxation in a fixed cell, 5 runs (cell with vacuum): from 2.1 min (40 atoms, 30 k-points, 6 steps) to 4.8 min (60 atoms, 16 k-points, 7 steps) on 16 vCPUs (Intel Xeon), summing to 18 min.", "r²SCAN single point, 8 runs: from 40 s (20 atoms, 486 k-points) to 3.5 min (40 atoms, 72 k-points, cell with vacuum) on 16 vCPUs (Intel Xeon), summing to 17 min.", "r²SCAN single point with band energies, 2 runs (cell with vacuum): 1.8 min (40 atoms, 54 k-points, bands at 17 k-points) and 4.7 min (60 atoms, 36 k-points, bands at 14 k-points) on 16 vCPUs (Intel Xeon).", "Together these used 14 vCPU-hours.", "These runs were for 5 cuts of its faces together."]}}